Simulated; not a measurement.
{"step": "CCHC* → CHC* + C*", "covered_by": "O*, 14 in the cell, or 13.9 a nm²", "face": "Rh(111)", "about": "Part of a network of reactions for the thermal atomic layer deposition of Rh on itself. The slab was cut from the crystal at rev-vdW-DF2's lattice (a = 3.811 Å), and is 6.6 Å thick, with its lowest 50% of atoms held. In rev-vdW-DF2's tests of this slab with Cl, CO and an adatom, a finer k-mesh than the energies' moved an energy of adsorption by up to 0.01 eV (0.6%), a wider cell (where the site was the same) by 0.04 eV (2.1%), and more held layers by 0.06 eV (3.0%), where the percentages are of those energies' mean size. The clean slab has no moment in rev-vdW-DF2, but r²SCAN+rVV10 has a magnetic state that is 3 meV an atom lower, which isn't used.", "method": "Plane-wave PAW DFT in our DFT code. rev-vdW-DF2 made the structures and vibrations, from starts that learned potentials proposed, and r²SCAN+rVV10, optB88-vdW and RPBE are single points on those structures. optB88-vdW is close kin to rev-vdW-DF2, so their agreement shows little. RPBE has no dispersion, so it binds large fragments too weakly, to the slab and to each other. A star marks what is adsorbed. Energies are electronic, with no zero-point energy unless they say so. PET-MAD ran with D3 dispersion. The slab is Rh64, with its lowest 32 atoms held, in a cell of 1.01 nm² by 25 Å, with a dipole correction. Its k-mesh is 2×2 shifted for structures and 3×3 shifted for energies, which are extrapolated from a Gaussian smearing of 0.2 eV. Each energy had a search for lower electronic states. rev-vdW-DF2's also tested for a magnet, and the other methods have spin only where it found one. In a bond or a structure the slab's atoms are marked (s) and the layer's (l), and z is from the slab's highest atom under the layer alone. Atoms count as bonded within 1.22 times the sum of their covalent radii plus 0.1 Å, and hollows of different stacking aren't told apart. Wavenumbers are with the slab held still, so by the reduced mass the stretch of a bond to one of its atoms is too low, by up to about half where that atom is much the lighter. The layer is held still too, so the stretch of a heavy atom's bond to one of its light atoms can be several times too low. The layer's copies are spectators, and whatever the equation names is added to them. Every structure has that same count, which stay whole on the slab but are arranged anew, and its energy is taken against the layer alone, as its own search arranged it, which needn't be the lowest way. What is added can squeeze the spectators into the rest of a small cell, which can cost more than on a wide face at this coverage. Only a metal atom that is added, bare or in a complex, may bond to spectators, and not if one of its ligands is their like. Any other bond to one counts as another species, and so as another step. Whether such a layer would form, or last at a process's temperature, isn't tested here. Each reactant and product is at its lowest found, in a cell of its own with the whole layer.", "the_layer_alone_in_rev-vdW-DF2": {"copies_by_their_bonds": {"O to 3 Rh": 14}}, "search": "The learned potential PET-MAD began 18 scans and 40 guesses with the bonds half made, tried tops in 96 further arrangements of the spectators, and refined the lowest. DFT tried 2 of its lowest paths, and a lower one may exist. Moves between sites, of the spectators too, are taken to be faster than the step.", "known_errors": ["Against 15 barriers of small molecules on Ru, Rh, Ir and NiAl, derived from measurements (three are those of functionals that match molecular beams, one of them RPBE), the mean absolute error was 0.41 eV (46% of the mean size) in rev-vdW-DF2, 0.50 (55%) in r²SCAN+rVV10, 0.35 (39%) in optB88-vdW and 0.16 (18%) in RPBE. On average rev-vdW-DF2 put the 7 from the gas 0.56 eV (77%) too low, the 5 splittings on the surface 0.29 eV (31%) too low and the 3 recombinations 0.28 eV (22%) too high. In rev-vdW-DF2, 29 differences between them of over 0.2 eV (0.87 on average) were 58% off, and 86% had the right sign. So rev-vdW-DF2 missed our pass mark (0.2 eV and 25%, with differences under 50% off and 85% right in sign). RPBE met it. Trends between faces are barely tested. No measured case had a halogen, a precursor or a large ligand, or was on Mo or a silicide.", "That check is of clean faces. Among spectators only two values were checked, water's binding among O on Ru and CO's barrier to burning among O on Rh (with 0.44 of a layer, against the measured 0.5), and the mean absolute error was 0.18 eV (20% of the mean size) in rev-vdW-DF2, 0.33 (37%) in r²SCAN+rVV10, 0.18 (21%) in optB88-vdW and 0.27 (30%) in RPBE. These are too few for a pass.", "A lower arrangement may exist. A fragment that is no step's reactant has seldom had such a start.", "Of 161 random states and tops on covered faces, a search twice as long from another seed found one lower by over 0.1 eV for 29 (18%), by 1.12 eV at most, and only a higher one for 25. It found one for 1 of the 2 that had none.", "In 14 random cases with no spin in the narrower cells, VASP's r²SCAN+rVV10 gave the saddles' heights over their two ends within 0.008 eV of this program's on average (1.0% of their mean size), and 0.04 eV at worst."], "outcome": "The top is a saddle that was converged on DFT's forces, with a negative curvature along its mode. DFT relaxations from its two sides gave the structures before and after it. Those could stop at 0.05 eV/Å, so either may be a shelf and no true minimum.", "top_above_the_reactants_eV": {"covered": {"rev-vdW-DF2": 2.24, "r²SCAN+rVV10": 2.46, "optB88-vdW": 2.03, "RPBE": 1.92, "range": "0.54 eV, 25% of their mean size (0.43 eV without RPBE)"}, "clean": {"rev-vdW-DF2": 1.13, "r²SCAN+rVV10": 1.13, "optB88-vdW": 1.13, "RPBE": 1.18}}, "top_above_the_products_eV": {"covered": {"rev-vdW-DF2": 2.35, "r²SCAN+rVV10": 2.69, "optB88-vdW": 1.9, "RPBE": 1.9, "range": "0.79 eV, 36% of their mean size (0.79 eV without RPBE)"}, "clean": {"rev-vdW-DF2": 1.15, "r²SCAN+rVV10": 1.31, "optB88-vdW": 1.09, "RPBE": 1.11}}, "reaction_energy_eV": {"covered": {"rev-vdW-DF2": -0.11, "r²SCAN+rVV10": -0.24, "optB88-vdW": 0.13, "RPBE": 0.02, "range": "0.37 eV, 296% of their mean size (0.37 eV without RPBE)", "signs": "differ"}, "clean": {"rev-vdW-DF2": -0.02, "r²SCAN+rVV10": -0.18, "optB88-vdW": 0.04, "RPBE": 0.07}}, "rise_of_the_top_from_the_clean_face_eV": {"rev-vdW-DF2": 4.61, "r²SCAN+rVV10": 4.8, "optB88-vdW": 4.18, "RPBE": 4.57, "range": "0.62 eV, 14% of their mean size (0.62 eV without RPBE)", "signs": "agree"}, "rates": {"about": "By transition-state theory, at kT/h over the highest in free energy of the top and the two sides, with no tunnelling, diffusion or count of equivalent paths. Where two fragments meet, a constant is per site, and is to be multiplied by both coverages. The adsorbate's atoms vibrate harmonically on a rigid slab, with imaginary modes and those under 50 cm⁻¹ raised to that, which understates the entropy of what is loosely bound. They leave out the layer's own vibrations and the entropy of its arrangements.", "°C": [200, 300, 400], "forward": {"rev-vdW-DF2_zero_point_change_to_the_top_eV": -0.06, "rev-vdW-DF2_prefactor_over_the_top_at_300_°C_per_s": "2.9e+13", "log10_rate_constant_per_s": {"rev-vdW-DF2": [-9.8, -5.7, -2.8], "r²SCAN+rVV10": [-12.1, -7.6, -4.4], "optB88-vdW": [-7.6, -3.8, -1.2], "RPBE": [-6.5, -2.9, -0.4], "range": [5.6, 4.7, 4.0], "range_without_RPBE": [4.5, 3.8, 3.2]}}, "backward": {"rev-vdW-DF2_zero_point_change_to_the_top_eV": -0.01, "rev-vdW-DF2_prefactor_over_the_top_at_300_°C_per_s": "5.9e+12", "log10_rate_constant_per_s": {"rev-vdW-DF2": [-12.2, -7.8, -4.7], "r²SCAN+rVV10": [-15.9, -10.8, -7.3], "optB88-vdW": [-7.4, -3.9, -1.4], "RPBE": [-7.5, -3.9, -1.4], "range": [8.5, 6.9, 5.9], "range_without_RPBE": [8.5, 6.9, 5.9]}}}, "in_rev-vdW-DF2": {"apart": {"CCHC*": "C to 3 Rh (×2)", "C*": "C to 6 Rh", "CHC*": "C to 3 Rh"}, "along_the_path": {"before": {"eV_against_the_top_on_the_structures_mesh": -2.17, "parting_C2–C4_Å": 1.42, "bonded": "C to 2 Rh; C to 3 Rh"}, "top": {"eV_against_the_top_on_the_structures_mesh": 0.0, "parting_C2–C4_Å": 2.95, "bonded": "C to 1 Rh; C to 3 Rh"}, "after": {"eV_against_the_top_on_the_structures_mesh": -0.01, "parting_C2–C4_Å": 3.46, "bonded": "C to 1 Rh; C to 3 Rh"}}, "at_the_top": {"bonds_to_the_slab_Å": {"C1–Rh(s)": [1.89], "C4–Rh(s)": [1.8, 1.9, 1.93]}, "own_bonds_Å": {"C1–C2": 1.23, "C2–H3": 1.07}, "bader_charge_e": -0.38, "bader_charges_e": {"C1": -0.14, "C2": -0.19, "H3": 0.18, "C4": -0.23}, "work_function_eV": {"the_layer_alone": 6.72, "with_it": 6.36}, "wavenumbers_cm-1": "31 89 303 331 449 463 529 559 593 697 1929 3350", "to_the_nearest_spectators_Å": ["C4–O(l) 2.70", "C4–O(l) 2.73", "C1–O(l) 2.89"], "structure_Å": "C1 0.00 0.00 2.57; C2 -0.67 -0.62 3.40; H3 -1.24 -1.08 4.18; C4 -1.08 -1.97 0.80; Rh(s) 0.94 0.73 1.11; Rh(s) -1.37 -3.66 -0.02; Rh(s) -2.67 -1.31 -0.07; Rh(s) 0.10 -1.14 -0.28; O(l) 0.02 -4.42 1.12; O(l) -2.62 0.26 1.10; O(l) 2.64 -0.09 1.40"}}, "doubts": ["Some of these results are doubtful; see the notes after them."], "notes_on_the_results": {"doubts": ["CCHC*, with the layer, moves an atom of the slab by about 1.0 Å, so it doesn't simply lie on the face as that was cut.", "In rev-vdW-DF2 1 of 2 starts of CCHC* didn't stay as they were. The lowest of those became cyclo[CCCH]*, 0.07 eV below the given state, which may be short-lived.", "C* has an atom of C sunk below the slab's outer ones. Sites under a face weren't sought, so another face's or fragment's may have been missed.", "On a rigid slab the saddle has no imaginary mode, so its lowest one is left out of the rates.", "The top, with the layer, moves an atom of the slab by about 1.47 Å, so it doesn't simply lie on the face as that was cut.", "In rev-vdW-DF2 the minimum just after the top is shallow, and lies about 2.34 eV above the products' own states. The way on from there wasn't followed, so the barrier may be too low."]}, "run_times": ["a search for a fragment's layers with the learned potential PET-MAD (84 atoms): 712 s on 16 vCPUs (AMD EPYC).", "anneals by molecular dynamics, and relaxations with a learned potential, and not DFT (78 atoms): 91 s on one shared H100.", "relaxations with a learned potential, and not DFT (78 atoms): 1 s on one shared H100.", "rev-vdW-DF2 relaxation of a slab in our DFT code, 4 runs (78 atoms): 37 to 129 s each on 16 vCPUs (AMD EPYC, Intel Xeon).", "rev-vdW-DF2 single point on a slab in our DFT code, with a search for lower electronic states, 4 runs (78 to 82 atoms): 27 to 977 s each on 16 vCPUs (AMD EPYC, Intel Xeon).", "a search for a fragment's poses with the learned potential PET-MAD (68 atoms): 337 s on 16 vCPUs (AMD EPYC).", "a search for a step's saddles with the learned potential PET-MAD, 2 runs (68 to 82 atoms): 717 to 3,013 s each on 16 vCPUs (AMD EPYC, Intel Xeon).", "a search for a fragment's poses among spectators with the learned potential PET-MAD (82 atoms): 415 s on 16 vCPUs (Intel Xeon).", "rev-vdW-DF2 search for a saddle and its ends in our DFT code, with the learned potential PET-MAD choosing the steps (82 atoms): 723 s on 16 vCPUs (Intel Xeon).", "r²SCAN+rVV10 single point on a slab in our DFT code, with a search for lower electronic states, 2 runs (78 to 82 atoms): 140 to 174 s each on 16 vCPUs (AMD EPYC).", "optB88-vdW single point on a slab in our DFT code, with a search for lower electronic states, 2 runs (78 to 82 atoms): 70 to 115 s each on 16 vCPUs (AMD EPYC).", "RPBE single point on a slab in our DFT code, with a search for lower electronic states, 2 runs (78 to 82 atoms): 45 to 58 s each on 16 vCPUs (AMD EPYC).", "rev-vdW-DF2 force constants of an adsorbate by finite differences in our DFT code (82 atoms): 710 s on 16 vCPUs (Intel Xeon)."]}